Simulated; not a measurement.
{"formula": "BiNbO4", "space_group": "Pnna", "property": "a calculation that gave no result", "of": {"calculation": "a search for hops in a learned potential", "settings": {"ion": "O", "by": "interstitial"}}, "method": {"name": "a search for hops in a learned potential, for the crystal as relaxed in r²SCAN", "program": "UPET 0.3.1, and the DFT code"}, "notes": ["The remaining notes are on the crystal's structure and ground state.", "With spin–orbit coupling a gap in r²SCAN is usually too narrow, so it needn't be nearer the real one than the gap without."], "structure": {"cell": {"a": 5.71, "b": 11.728, "c": 5.016}, "sites": [["Bi", "4c", 0.25, 0, 0.2183], ["Nb", "4d", 0.6511, 0.25, 0.25], ["O", "8e", 0.0826, 0.0985, 0.914], ["O", "8e", 0.1429, 0.6943, 0.0041]], "relaxed_in": "r²SCAN", "starting_structure": "a measured one from the Crystallography Open Database"}, "ground_state": {"method": "r²SCAN", "program": "dft", "energy_above_hull_meV_per_atom": 0, "magnetic_order": "none"}, "notes_on_the_results": {"notes": ["No barrier is given for interstitial O, since the search in the learned potential failed to reach the saddle of a hop that may decide the barrier, and a second search, in PET-OMat, gave no sound path either. So DFT had no sound path to calculate. The search ran in the learned potential PET-MAD, in a supercell of 48 atoms that repeats every 7.6 Å, with the crystal's lattice held. The interstitial and its saddles were then relaxed again in a cell of 288 atoms (16.1 Å), whose energies are given. The potential has no notion of charge. The interstitial can rest in several forms. Form A is at (0.35, 0.12, 0.62), with 1 Nb at 2.02 Å and 1 O at 1.46 Å. Form B, which is 0.13 eV higher, is at (0.20, 0.32, 0.08), with 1 Nb at 1.99 Å and 1 O at 1.46 Å. Form C, which is 0.01 eV lower, is at (0.44, 0.17, 0.61), with 2 Nb at 2.12 to 2.35 Å and 1 O at 1.47 Å. Form D, which is 0.52 eV higher, is at (0.22, 0.08, 0.74), with 1 Nb at 2.03 Å and 1 O at 1.46 Å. Form E, which is 0.57 eV higher, is a pair of O atoms 1.43 Å apart that share one O2 site. Energies are counted from the interstitial's lowest form. The interstitial's lowest hops are one from form A to form B, in which 2 atoms move together, by 1.06 and 1.00 Å, with its saddle at 0.18 eV; one from form C to form B, in which 2 atoms move together, by 1.00 and 0.80 Å, at 0.18 eV; one from form C to form E, of 0.83 Å, at 0.76 eV in the smaller cell; one from form A to form E, of 0.83 Å, at 0.77 eV in the smaller cell; one from form B to form E, in which 2 atoms move together, by 1.60 and 0.83 Å, at 0.88 eV in the smaller cell. A saddle that is given only for the smaller cell couldn't be followed into the larger. Of 80 candidate hops, 7 were followed to a saddle. As the potential relaxes them, without DFT, the hops that it followed to a saddle cross the crystal along a at 1.17 eV, which is at best an upper limit. That figure doesn't count as a value. Halfway along, and roughly relaxed by the potential in the smaller cell, one hop whose saddle wasn't reached lies at 0.06 eV (though its saddle is probably over 0.20). The search broke down there, so that is no result. Its band had its highest image at 5.68 eV when given up, which is no result either. The search was then repeated with PET-OMat as the potential. As the potential relaxes them, without DFT, the hops that it followed to a saddle cross the crystal along a at 0.21 eV, which fails a check and may be far off. That figure doesn't count as a value. Halfway along, and roughly relaxed by the potential in the smaller cell, one hop whose saddle wasn't reached lies at 0.31 eV. The search broke down there, so that is no result. Every barrier, place, length and energy here, but the perfect crystal's, comes from structures that the learned potential relaxed and DFT didn't. Fixed settings of the search for hops, unless a run says otherwise: BFGS relaxes the defect's forms to 0.015 eV/Å or for 150 steps, whichever comes first. A band starts with 5 to 9 images between its ends, and has springs of 1 eV/Å² and the improved tangent. FIRE moves it to 0.3 eV/Å or for 25 steps, and then, with its top image climbing and looser limits for the others, to 0.04 eV/Å or for 80 steps. A band that passes a resting place is split there. A top image that hasn't settled is then moved on its own, by BFGS. A hop is given up if its ends relax to other places, if over 0.12 eV/Å is left on its top image, or if an atom jumps over 2.2 Å between images. In a larger cell BFGS relaxes each form and saddle to 0.01 eV/Å or for 110 steps, with a saddle kept from moving along its band. Any band still running 120 minutes into the search is stopped, and so is any relaxation at 180 minutes. Within one search, any second potential only recalculates the energies, with no atom moved, and its figures aren't given here.", "The remaining notes are on the crystal's structure and ground state.", "Without spin–orbit coupling, a wide gap in r²SCAN of an oxide of Bi is typically within about 10% of the measured edge of absorption."]}, "run_times": {"this_calculation": ["The learned potential PET-MAD, relaxations and nudged elastic bands for an interstitial's hops (49 atoms, at least 7 paths, minima and saddles relaxed again with 289 atoms): 2.1 h on 16 vCPUs (AMD EPYC).", "The learned potential PET-OMat, relaxations and nudged elastic bands for an interstitial's hops (49 atoms, at least 16 paths, minima and saddles relaxed again with 289 atoms): 1.7 h on 16 vCPUs (AMD EPYC).", "Together these used 62 vCPU-hours."]}}